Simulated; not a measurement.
{"formula": "Tl2Ba3PuO9", "space_group": "P-3m1", "property": "refractive index and optical absorption", "method": {"name": "r²SCAN by independent particles, moved to HSE06's gap, without excitons, local fields, phonons or spin–orbit coupling", "program": "dft", "known_error": "In our test on PbTe, whose gap spin–orbit coupling nearly closes, this method falsely made it a solar cell of 28% efficiency."}, "notes": ["Spin–orbit coupling, which is left out, splits a partly filled f shell, and may change the gap and this spectrum markedly.", "The onsets share the error of HSE06's gap. We have no test on such magnets, and in our tests on four magnetic dioxides of actinides HSE06 missed the measured gap by 0.3 eV on average.", "The remaining notes are on the crystal's structure and ground state.", "A partly filled 5f shell has several states in r²SCAN, and a calculation can end in one that is up to 0.1 eV per atom above the lowest, with another gap and another ranking of the magnetic orders.", "r²SCAN puts the filled 5f levels of plutonium too high and the empty ones too low, so the real gap may be much wider than r²SCAN's, as it was by 1.5 to 2 eV in our tests of three dioxides.", "With spin–orbit coupling a gap in r²SCAN is usually too narrow, so it needn't be nearer the real one than the gap without.", "r²SCAN can choose the wrong magnetic order, or give one to a crystal that really has none."], "caution": "Some of these results are doubtful; see the notes after them.", "structure": {"cell": {"a": 6.113, "c": 7.532}, "sites": [["Tl", "2d", "1/3", "2/3", 0.1686], ["Ba", "1a", 0, 0, 0], ["Ba", "2d", "1/3", "2/3", 0.7004], ["Pu", "1b", 0, 0, 0.5], ["O", "3e", 0.5, 0, 0], ["O", "6i", 0.1573, 0.8427, 0.3404]], "relaxed_in": "r²SCAN", "starting_structure": "a calculated one from the Alexandria database"}, "values": {"refractive_index_at_long_wavelengths": 2.28, "electronic_permittivity": 5.21, "refractive_index_at_589_nm": 2.46, "refractive_index_at_589_nm_by_polarisation": {"across c": 2.48, "along c": 2.42}, "birefringence_at_long_wavelengths": 0.01, "birefringence_at_589_nm": 0.058, "abbe_number": null, "onset_of_direct_absorption_at_1_per_μm_eV": 2.24, "onset_above_band_gap_eV": 0.68, "onset_of_direct_absorption_at_10_per_μm_eV": 2.95, "direct_absorption_at_589_nm_per_μm": 0.8, "efficiency_of_an_ideal_solar_cell_0.5_μm_thick_by_direct_absorption_percent": 12.1}, "ground_state": {"method": "r²SCAN", "program": "dft", "energy_above_hull_meV_per_atom": 32, "magnetic_order": "ferromagnetic", "kind_of_order_is_decided_in_this_method": false}, "notes_on_the_results": {"notes": ["Spin–orbit coupling takes much of r²SCAN's gap, so this spectrum, which lacks it, may be far from the real one.", "Every transition is moved up by 1.17 eV, which makes the least direct gap 1.83 eV, as in HSE06. The band gap in HSE06 is 1.56 eV, and without a phonon or the flip of a spin nothing is absorbed between the two.", "The transition across r²SCAN's least direct gap, at M, is forbidden or nearly so: its Kane energy 2|p|²/m is under 0.01 eV. The first transition at that point whose mean Kane energy is 1 eV or more lies 2.83 eV higher.", "Direct absorption that is under 1 per μm, but can still matter in a thick piece, begins at the least direct gap of 1.83 eV.", "Some polarisation reaches 1 per μm at 2.10 eV, but from 2.27 to 2.51 eV none does, and only at 2.68 eV do they all. By axis, it is first reached at 2.10 eV across c and 2.68 eV along c. In between, the strongest absorption falls back to 0.61 per μm, at 2.36 eV.", "Up to 9 eV, the mean ε₂, smoothed by 0.1 eV, has peaks of 3.9 at 3.8 eV, 4.5 at 4.8 eV, 4.9 at 6.0 eV and 3.6 at 8.7 eV.", "Light of 589 nm lies above the direct gap, so the index there is the real part of a complex one, which we haven't tested and which can change fast with the wavelength. The mean index rises by 0.1980 from 656 to 486 nm, for an Abbe number of 7.4, which doesn't count, since the crystal absorbs at or near those wavelengths.", "Sunlight (AM1.5G) offers 26.9 mA/cm² above the band gap of 1.56 eV, of which a film 500 nm thick on a mirror, with no reflection at its front, absorbs 10.6 by direct transitions. With only the radiative loss of a perfect absorber with that gap, a film's efficiency would be 12.1%. That is as uncertain as the absorption near the edge.", "The shift exceeds the gap that it corrects, so the strength of the absorption near the edge is uncertain. Where that absorption is strong, the index is uncertain too, even at long wavelengths. In a magnet one shift for all transitions is crude, and those within an ion's own shell, which colour many such crystals, are missing. With Tl and Pu, spin–orbit coupling could lower the edge by anything from almost nothing to about 1.2 eV, and no value from this spectrum is corrected for that. If p, d or f levels of Tl and Pu form a band edge, spin–orbit coupling mixes them, which can brighten a weak or forbidden transition, though not one that parity forbids, and can shrink the spread between polarisations. r²SCAN misplaces the f levels of Pu, so the transitions from or to them are unreliable.", "A weaker band lies below the main absorption, and the onset at 1 per μm may be either's.", "The remaining notes are on the crystal's structure and ground state.", "The ground state's moments on plutonium are the spins alone, without the orbital moments that spin–orbit coupling brings. The real moments on plutonium, and their order, may be quite different, or they may vanish.", "The magnetic order is undecided, since the lowest states are too close to rank with confidence.", "The gap depends on the order: in r²SCAN and on the same k-points, another state, with opposed spins and no net moment, has a gap that is 0.14 eV wider."]}, "run_times": {"this_property": ["HSE06 single point with band energies, 2 runs (15 atoms, 36 k-points, bands at 4 k-points, spin-polarised): 3.0 to 10 min each on 16 vCPUs (Intel Xeon).", "PBEsol+U single point, 5 runs (15 atoms, 18 k-points, spin-polarised): 15 s to 1.7 min each on 4 vCPUs (Intel Xeon), summing to 4.6 min.", "PBEsol+U search for the lowest filling of the orbitals (15 atoms, 18 k-points, spin-polarised, light settings): 5.7 min on 4 vCPUs (Intel Xeon).", "r²SCAN single point with independent-particle optics, 2 runs (15 atoms, 144 k-points, spin-polarised): 2.2 min (1 k-point for the optics, 48 empty bands) and 44 min (78 empty bands, k·p interpolation between the k-points) on 4 vCPUs (Intel Xeon).", "Together these used 7.2 vCPU-hours."]}}